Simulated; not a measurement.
{"material": "amorphous La₀.₈Sc₀.₂O₁.₅ on monolayer MoS₂", "family": "amorphous insulators on monolayer channels", "design": {"channel": "MoS2", "host": "La", "guest": "Sc", "share": 0.2, "nitrogen": 0}, "what": "one cell of amorphous La₀.₈Sc₀.₂O₁.₅", "formula": "La32Sc8O60", "method": "Quenched from the melt with the learned potential PET-MAD, which also gave the vibrations, and relaxed with its cell in r²SCAN (our DFT code). The gap with vibrations is from one snapshot, so its difference from the gap at rest is noisy. A gap is at Γ. It passes over one filled level for every 20 anions, and up to as many empty ones that are spread over fewer than ten atoms. The optical permittivity is from r²SCAN in VASP.", "check_against_measurements": {"summary": "This method failed its check, against 20 barriers for holes by photoemission on MoS₂ and WS₂ of one or more layers. A change of insulator was 1.31 eV off (root mean square), where 0.5 was allowed and predicting no change gives 1.28. The values were 1.0 eV off, and the worst, one each of TiO₂ and ZnO, 2.5 eV. Three changes of channel on silica were 0.95 eV off, against 0.57. Six conduction edges by internal photoemission were from 0.4 eV too low to 1.4 eV too high. These figures are from before hydrogen was tethered to the anions in the melt. The channel's gap, which the barrier for electrons subtracts, is unchecked, as are the density, the permittivity and the bonds.", "properties": {}}, "caveats": ["By our own rule, a cell is partly crystallised if its cations' strongest Bragg peak is over half a perfect crystal's. Glassy ones have 0.15 to 0.4 of it, and some lie between.", "The hybrid's gaps of these glasses can miss those of real films by about 2 eV either way. Silica's is 9.9 eV against a measured 8.9 (Afanas'ev and Stesmans, 2000)."], "quench_ps": 13.8, "partly_crystallised": false, "density_g_cm3": 5.762, "optical_permittivity_zz": 4.273, "gap_ev": {"r2scan": 3.969, "hse06": 5.018, "dielectric_dependent_pbe0": 5.615, "dielectric_dependent_pbe0_with_vibrations": 5.425}, "cations": {"La": {"anions_around": 6.312, "median_bond_angstrom": 2.458}, "Sc": {"anions_around": 5.375, "median_bond_angstrom": 2.096}}, "largest_force_left_ev_angstrom": 0.033, "structure_from_learned_potential": {"lattice_angstrom": [[11.816, 0.0, 0.0], [0.0, 11.816, 0.0], [0.0, 0.0, 11.816]], "sites_fractional": [["La", 0.1604, 0.86, 0.2851], ["La", 0.2077, 0.5366, 0.3682], ["La", 0.6884, 0.9883, 0.8423], ["La", 0.995, 0.716, 0.5234], ["La", 0.0118, 0.5381, 0.8699], ["O", 0.5186, 0.0167, 0.9445], ["O", 0.9672, 0.884, 0.652], ["La", 0.2145, 0.698, 0.0145], ["O", 0.8099, 0.6691, 0.204], ["O", 0.9551, 0.0181, 0.4465], ["O", 0.3923, 0.6682, 0.6508], ["O", 0.793, 0.1644, 0.9393], ["O", 0.466, 0.8965, 0.7077], ["La", 0.7544, 0.3499, 0.0304], ["O", 0.6128, 0.8022, 0.8982], ["O", 0.6216, 0.3773, 0.4433], ["O", 0.9045, 0.2323, 0.1778], ["O", 0.6826, 0.5287, 0.9451], ["La", 0.2978, 0.2552, 0.54], ["O", 0.0785, 0.0172, 0.1779], ["Sc", 0.5663, 0.0113, 0.5841], ["O", 0.644, 0.636, 0.4342], ["La", 0.0179, 0.3997, 0.5726], ["O", 0.5463, 0.1564, 0.2478], ["La", 0.0028, 0.8453, 0.841], ["O", 0.865, 0.6716, 0.8365], ["La", 0.7457, 0.5326, 0.7605], ["La", 0.0166, 0.1692, 0.3419], ["O", 0.0394, 0.5737, 0.6652], ["O", 0.1397, 0.7062, 0.8344], ["O", 0.9746, 0.5418, 0.4293], ["O", 0.379, 0.4314, 0.8078], ["O", 0.1105, 0.2167, 0.5156], ["Sc", 0.0159, 0.3496, 0.1285], ["O", 0.4078, 0.5447, 0.3842], ["La", 0.8002, 0.4872, 0.3357], ["La", 0.4998, 0.2719, 0.7801], ["Sc", 0.6601, 0.7718, 0.5482], ["O", 0.1872, 0.7203, 0.4603], ["O", 0.3774, 0.351, 0.1109], ["La", 0.729, 0.1772, 0.306], ["O", 0.1957, 0.5104, 0.9491], ["O", 0.6207, 0.8099, 0.1604], ["O", 0.8385, 0.9006, 0.9513], ["O", 0.8671, 0.2959, 0.429], ["La", 0.5214, 0.5225, 0.5498], ["La", 0.2306, 0.3157, 0.8967], ["La", 0.7604, 0.7178, 0.0102], ["O", 0.1415, 0.2426, 0.0685], ["O", 0.3733, 0.8494, 0.2441], ["La", 0.9102, 0.0517, 0.0668], ["O", 0.4275, 0.0871, 0.5234], ["O", 0.0604, 0.0537, 0.9137], ["La", 0.4082, 0.041, 0.3359], ["O", 0.3485, 0.2717, 0.3498], ["O", 0.8117, 0.8096, 0.4875], ["O", 0.6104, 0.3984, 0.6835], ["O", 0.3189, 0.1931, 0.7277], ["O", 0.8564, 0.3732, 0.7011], ["La", 0.793, 0.842, 0.2943], ["La", 0.4738, 0.5031, 0.9858], ["Sc", 0.5028, 0.7442, 0.7758], ["O", 0.4081, 0.6919, 0.9163], ["O", 0.2217, 0.9768, 0.4334], ["O", 0.3082, 0.1068, 0.1778], ["O", 0.8788, 0.1127, 0.6682], ["La", 0.5073, 0.707, 0.295], ["La", 0.332, 0.8355, 0.5513], ["La", 0.4792, 0.1684, 0.0633], ["Sc", 0.9846, 0.6478, 0.1909], ["O", 0.9832, 0.7807, 0.3095], ["O", 0.6106, 0.1298, 0.7042], ["O", 0.6928, 0.3621, 0.2125], ["O", 0.0048, 0.6992, 0.0319], ["O", 0.7006, 0.0748, 0.4853], ["O", 0.266, 0.9095, 0.9956], ["O", 0.2288, 0.446, 0.5522], ["O", 0.1637, 0.6549, 0.2108], ["O", 0.5088, 0.5638, 0.1622], ["La", 0.9474, 0.2183, 0.8199], ["La", 0.5017, 0.389, 0.279], ["La", 0.3329, 0.0067, 0.8147], ["Sc", 0.1911, 0.0625, 0.0494], ["O", 0.9425, 0.3719, 0.9658], ["O", 0.9326, 0.4842, 0.1834], ["O", 0.6211, 0.6592, 0.6749], ["O", 0.3185, 0.1472, 0.9519], ["O", 0.5342, 0.8612, 0.4696], ["O", 0.5653, 0.315, 0.9602], ["La", 0.472, 0.8516, 0.0421], ["La", 0.2447, 0.5646, 0.7224], ["O", 0.7959, 0.0194, 0.219], ["La", 0.0927, 0.029, 0.5899], ["Sc", 0.8329, 0.9753, 0.5672], ["La", 0.7342, 0.2589, 0.585], ["Sc", 0.2575, 0.271, 0.2005], ["O", 0.1229, 0.3487, 0.2735], ["O", 0.2174, 0.9167, 0.6853], ["O", 0.0911, 0.3542, 0.7667], ["O", 0.6962, 0.9088, 0.6555]]}, "structure_after_r2scan": {"lattice_angstrom": [[11.949, 0.126, -0.458], [0.126, 11.417, 0.077], [-0.458, 0.077, 12.196]], "sites_fractional": [["La", 0.1533, 0.8511, 0.2935], ["La", 0.2041, 0.5241, 0.3794], ["La", 0.6866, 0.9873, 0.8354], ["La", 0.0049, 0.7202, 0.5201], ["La", 0.0198, 0.5332, 0.8522], ["O", 0.5248, 0.024, 0.9283], ["O", 0.973, 0.8919, 0.6381], ["La", 0.214, 0.686, 0.0316], ["O", 0.7999, 0.6875, 0.1804], ["O", 0.9255, 0.0695, 0.4388], ["O", 0.3922, 0.6829, 0.6409], ["O", 0.7915, 0.1662, 0.9445], ["O", 0.4751, 0.9074, 0.7046], ["La", 0.758, 0.3529, 0.0481], ["O", 0.6216, 0.7963, 0.8944], ["O", 0.5363, 0.3314, 0.4845], ["O", 0.9219, 0.229, 0.1836], ["O", 0.6796, 0.5286, 0.9578], ["La", 0.3276, 0.2441, 0.5317], ["O", 0.094, 0.0125, 0.1723], ["Sc", 0.568, 0.0006, 0.5834], ["O", 0.6494, 0.626, 0.4181], ["La", 0.0013, 0.3909, 0.5772], ["O", 0.5716, 0.1653, 0.2514], ["La", 0.006, 0.8552, 0.8292], ["O", 0.8703, 0.6634, 0.8237], ["La", 0.731, 0.5212, 0.774], ["La", 0.0662, 0.1529, 0.3339], ["O", 0.0633, 0.5675, 0.6604], ["O", 0.1384, 0.7099, 0.8451], ["O", 0.9901, 0.534, 0.4315], ["O", 0.3803, 0.4273, 0.8302], ["O", 0.1235, 0.2421, 0.5054], ["Sc", 0.0225, 0.3523, 0.1259], ["O", 0.4025, 0.5369, 0.3652], ["La", 0.8074, 0.5035, 0.3336], ["La", 0.5017, 0.2639, 0.7942], ["Sc", 0.6725, 0.7568, 0.5405], ["O", 0.1839, 0.7176, 0.4626], ["O", 0.3934, 0.3483, 0.1206], ["La", 0.7651, 0.1726, 0.3191], ["O", 0.1996, 0.5029, 0.9532], ["O", 0.5592, 0.8714, 0.203], ["O", 0.8482, 0.9044, 0.9368], ["O", 0.8253, 0.336, 0.4495], ["La", 0.4894, 0.5193, 0.5527], ["La", 0.2311, 0.3065, 0.8913], ["La", 0.7894, 0.7137, 0.9882], ["O", 0.1451, 0.2399, 0.0613], ["O", 0.3469, 0.8497, 0.3338], ["La", 0.9159, 0.0456, 0.0691], ["O", 0.4165, 0.0546, 0.5094], ["O", 0.0643, 0.0428, 0.915], ["La", 0.4479, 0.0306, 0.3244], ["O", 0.3487, 0.2472, 0.3415], ["O", 0.814, 0.8132, 0.4797], ["O", 0.5973, 0.3965, 0.6972], ["O", 0.3266, 0.184, 0.7257], ["O", 0.8491, 0.3816, 0.7048], ["La", 0.7739, 0.843, 0.2903], ["La", 0.4713, 0.5032, 0.989], ["Sc", 0.5122, 0.7449, 0.759], ["O", 0.4121, 0.6829, 0.8745], ["O", 0.1639, 0.995, 0.4369], ["O", 0.3254, 0.0951, 0.1708], ["O", 0.8754, 0.1172, 0.6701], ["La", 0.4849, 0.7122, 0.3026], ["La", 0.3267, 0.8579, 0.5384], ["La", 0.4915, 0.1548, 0.0679], ["Sc", 0.9809, 0.6513, 0.1891], ["O", 0.972, 0.7779, 0.311], ["O", 0.606, 0.1302, 0.6965], ["O", 0.6955, 0.3755, 0.2285], ["O", 0.0021, 0.7001, 0.0353], ["O", 0.6878, 0.0757, 0.4818], ["O", 0.2819, 0.8922, 0.0053], ["O", 0.3026, 0.452, 0.5639], ["O", 0.1555, 0.6489, 0.2197], ["O", 0.4293, 0.657, 0.1141], ["La", 0.9346, 0.2179, 0.8298], ["La", 0.5074, 0.3639, 0.2995], ["La", 0.3367, 0.9978, 0.8139], ["Sc", 0.202, 0.0502, 0.0466], ["O", 0.9342, 0.3814, 0.9656], ["O", 0.9276, 0.4851, 0.1817], ["O", 0.6216, 0.6529, 0.6652], ["O", 0.3198, 0.1365, 0.9535], ["O", 0.5445, 0.85, 0.4739], ["O", 0.5685, 0.3092, 0.9749], ["La", 0.4814, 0.8313, 0.0257], ["La", 0.2649, 0.5854, 0.7352], ["O", 0.798, 0.0137, 0.2035], ["La", 0.0823, 0.0568, 0.598], ["Sc", 0.8292, 0.9809, 0.5611], ["La", 0.7118, 0.2631, 0.59], ["Sc", 0.2697, 0.2666, 0.1882], ["O", 0.1388, 0.3501, 0.2591], ["O", 0.2148, 0.9289, 0.6773], ["O", 0.0801, 0.3309, 0.7663], ["O", 0.7066, 0.9026, 0.6511]]}, "run_times": ["r²SCAN and HSE06 on the channel in our DFT code, 2 runs (3 to 12 atoms): 8 to 30 s each on 16 vCPUs (AMD EPYC, Intel Xeon).", "melt, quench and vibrations of the glass with PET-MAD, 6 runs (100 atoms): 1,864 to 2,225 s each on 4 vCPUs (AMD EPYC).", "r²SCAN relaxation of the glass in our DFT code, 6 runs (100 atoms): 293 to 573 s each on 16 vCPUs (AMD EPYC, Intel Xeon).", "levels of the glass in our DFT code, once with HSE06 and twice with dielectric-dependent PBE0, 6 runs (100 atoms): 297 to 589 s each on 16 vCPUs (AMD EPYC, Intel Xeon).", "melt and quench of the film with PET-MAD, 16 runs (112 atoms): 805 to 1,923 s each on 4 vCPUs (AMD EPYC, Intel Xeon).", "relaxation of the sheet on the film with PET-MAD and D3, 16 runs (148 atoms): 328 to 541 s each on 4 vCPUs (AMD EPYC).", "r²SCAN+rVV10 relaxation of the stack in our DFT code, 15 runs (148 atoms): 87 to 281 s each on 16 vCPUs (AMD EPYC, Intel Xeon).", "r²SCAN+rVV10 relaxation of the stack in our DFT code, with no result as it stopped with an error, 2 runs: 368 to 501 s each on 16 vCPUs (AMD EPYC, Intel Xeon)."]}